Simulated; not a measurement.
{"formula": "NaNO", "space_group": "P2_1/c", "property": "point defect", "of": {"defect": "Cl on O's site", "site": ["O", "4e", 0.0271, 0.1526, 0.8626]}, "method": {"name": "DD-RSH-CAM supercell at one k-point, with the atoms held where r²SCAN left them after a search in PBEsol, and corrected for its size", "program": "VASP 6.6.1, with our DFT code for the band gap and the permittivities, and pydefect 0.10.1 for the correction", "known_error": "Seventeen donors' levels were 0.19 eV from measured ones on average, but the six deeper than 0.1 eV were 0.4 off and the worst 1.7."}, "notes": ["Charges from +1 to −1 were calculated, in a supercell of 96 atoms whose images lie 11.0 Å apart. There, at one mean-value k-point, away from Γ, VASP relaxed eleven defect structures with PBEsol, and then, with r²SCAN, the best at each charge that the defect held. A relaxation stops, often at its first step in the second functional, once it is predicted to gain under 4 meV more in the first or 8 meV in the second, and that gain is counted. One that runs out of steps may have up to 50 meV left. The size correction (after Kumagai and Oba) uses a static permittivity of 5.4 to 9.2 by axis. Of two sites it is on the one that is lowest at a charge of +1, by 0.12 eV in PBEsol. Its other charges were started only there, and on another site its levels may differ.", "Only the nearest neighbours are listed, so longer bonds may be left out.", "In our tests on nine oxides of Zn, Cd or main-group metals, DD-RSH-CAM's gap was always wider than the measured one, by 0.7 eV on average. So this gap may be too wide, and levels may lie nearer one edge or both than is given.", "The remaining notes are on the crystal's structure and ground state.", "The gap in r²SCAN is typically 20 to 30% too narrow, by our tests."], "caution": "Some of these results are doubtful; see the notes after them.", "structure": {"cell": {"a": 5.087, "b": 9.138, "c": 6.034, "beta": 98.73}, "sites": [["Na", "4e", 0.1808, 0.0644, 0.2811], ["Na", "4e", 0.2886, 0.7487, 0.9356], ["N", "4e", 0.2837, 0.1715, 0.8435], ["N", "4e", 0.4043, 0.0716, 0.7528], ["O", "4e", 0.0271, 0.1526, 0.8626], ["O", "4e", 0.2704, 0.5495, 0.1783]], "relaxed_in": "r²SCAN", "starting_structure": "a calculated one from the Open Quantum Materials Database"}, "values": {"host_band_gap_eV": 7.54, "stable_charges": [1, 0, -1], "transition_levels": [{"charges": "+1/0", "above_valence_band_eV": 2.84, "below_conduction_band_eV": 4.7}, {"charges": "0/-1", "above_valence_band_eV": 4.58, "below_conduction_band_eV": 2.96}]}, "ground_state": {"method": "r²SCAN", "program": "our DFT code", "energy_above_hull_meV_per_atom": 72, "magnetic_order": "none"}, "notes_on_the_results": {"notes": ["VASP then ran DD-RSH-CAM on three of the defect's structures and on the perfect cell, with the atoms held. Those are the states that were stable in r²SCAN or might become so, and the hybrid hasn't tested any other charge. The valence-band top is the perfect cell's highest level, moved by r²SCAN's step from its k-point to the true top, and the gap of 7.5 eV is DD-RSH-CAM's by our DFT code. DD-RSH-CAM's share of exact exchange falls from 100% at short range to 40% at long range, which is the inverse of the crystal's electronic permittivity, and is half way between at 0.3 Å.", "As the Fermi level rises through the gap, the defect's charge goes from +1 to 0, then −1. (+1/0) lies 2.84 eV above the valence-band top and 4.70 eV below the conduction-band bottom. (0/−1) lies 4.58 eV above the valence-band top and 2.96 eV below the conduction-band bottom.", "Counting from the valence-band top, the study from r²SCAN's energies, in HSE06's gap of 4.9 eV, has (+1/0) at 1.43 eV; (0/−1) at 2.81 eV. That puts (+1/0) 3.46 eV and (0/−1) 2.09 eV below HSE06's conduction-band bottom.", "At a charge of +1, it has 5 Na at 2.54 to 2.76 Å, 2 N at 2.71 to 2.83 Å and 1 O at 3.03 Å, where O had 2 N at 1.34 to 2.25 Å, 5 Na at 2.34 to 2.77 Å and 1 O at 2.57 Å, and lies 0.3 Å off the site, and one N atom has moved 1.6 Å away from the defect's site. At a charge of 0, with one unpaired electron and 66% of the atoms' spin on one N, it has 5 Na at 2.51 to 2.73 Å, 2 N at 2.70 to 2.98 Å and 1 O at 3.02 Å, where O had 2 N at 1.34 to 2.25 Å, 5 Na at 2.34 to 2.77 Å and 1 O at 2.57 Å, and lies 0.3 Å off the site, and one N atom has moved 1.5 Å away from the defect's site. At a charge of −1, it has 5 Na at 2.48 to 2.76 Å and 2 N at 2.83 to 2.97 Å, where O had 2 N at 1.34 to 2.25 Å and 5 Na at 2.34 to 2.77 Å, and lies 0.3 Å off the site, and one N atom has moved 1.6 Å away from the defect's site.", "At a charge of +1, DD-RSH-CAM leaves a force of 4.0 eV/Å, net of any in the perfect cell, on an atom, so that state might gain up to some tenths of an eV by relaxing."]}, "run_times": {"this_property": ["Our DFT code, r²SCAN DFPT permittivity and Born charges with their ground state (24 atoms, 40 k-points, further k-points of its own for the field's response): 25 s on 16 vCPUs (Intel Xeon).", "Our DFT code, RPA@r²SCAN dielectric matrix at one q-point with its ground state (24 atoms, 3 k-points, 1,157 empty bands, 150 eV screening cutoff): 22 s on 16 vCPUs (AMD EPYC).", "Our DFT code, DD-RSH-CAM single point (24 atoms, 24 k-points): 65 s on 16 vCPUs (AMD EPYC).", "Our DFT code, DD-RSH-CAM's screened stand-in single point with band energies (24 atoms, 24 k-points, bands at 2 k-points): 70 s on 16 vCPUs (Intel Xeon).", "Our DFT code, r²SCAN single point (24 atoms, 40 k-points): 12 s on 4 vCPUs (AMD EPYC).", "Our DFT code, HSE06 single point with band energies (24 atoms, 24 k-points, bands at 2 k-points): 62 s on 16 vCPUs (AMD EPYC).", "Our DFT code, r²SCAN single point with band energies (24 atoms, 84 k-points, bands at 4 k-points): 8 s on 16 vCPUs (AMD EPYC).", "Our DFT code, r²SCAN DFPT Γ-point phonons, permittivity and Born charges with their ground state (24 atoms, 40 k-points, further k-points of its own for the field's response): 38 s on 16 vCPUs (AMD EPYC).", "pydefect, finite-size charge corrections, 12 runs: 2 to 3 s each on 4 vCPUs (Intel Xeon), summing to 25 s.", "Its runs, timed or not, include those on the perfect crystal, and the semilocal search for the defect's structures."]}}